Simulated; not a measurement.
{"formula": "AuCrO4", "space_group": "P2_1/m", "property": "infrared spectrum", "method": {"name": "PBEsol+U (U = 2.5 eV on Au and 2.8 eV on Cr), from the harmonic vibrations at Γ and the Born charges", "program": "dft", "known_error": "In our tests of r²SCAN on 200 measured infrared and Raman lines of 41 crystals, half of the frequencies were within 1.6% and nine in ten within 7%, soft ones worst, but no intensity was compared with a measurement; none of those tests was on a magnet or was in PBEsol+U."}, "notes": ["By symmetry, the optical modes are 9Ag + 6Bg, seen in Raman spectra alone; and 8Au + 10Bu, seen in infrared spectra alone.", "Only a few kinds of bond are examined in naming a mode's motion, so it may also stretch others.", "The lines are at their harmonic, transverse frequencies. Stability away from Γ wasn't calculated. Intensities are areas, averaged over directions and for a mole of the formula as it's written. A relative one has the largest as 100, and is null where symmetry forbids the line. Brackets give the direction of the field that is absorbed. Only the main shares of the kinetic energy are given.", "The values leave out spin–orbit coupling.", "The remaining notes are on the crystal's structure and ground state.", "r²SCAN+U can choose the wrong magnetic order, or give one to a crystal that really has none."], "caution": "The crystal's structure or ground state is in some doubt; see the notes after the results.", "structure": {"cell": {"a": 4.864, "b": 7.319, "c": 5.204, "beta": 109.3}, "sites": [["Au", "2a", 0, 0, 0], ["Cr", "2e", 0.4028, 0.25, 0.6985], ["O", "2e", 0.364, 0.25, 0.3827], ["O", "2e", 0.7768, 0.25, 0.8964], ["O", "4f", 0.2561, 0.0619, 0.7706]], "relaxed_in": "r²SCAN+U (U = 1 eV on Cr)", "starting_structure": "a calculated one from the Alexandria database"}, "values": {"infrared_active_lines": 18, "strongest_line_cm-1": null}, "ground_state": {"method": "r²SCAN+U", "program": "dft", "energy_above_hull_meV_per_atom": 86, "magnetic_order": "antiferromagnetic"}, "notes_on_the_results": {"notes": ["In r²SCAN+U the gap is under 0.3 eV, so the crystal was relaxed again in PBEsol+U, with a U of 2.5 eV on Au and 2.8 eV on Cr. These results are for that crystal, and the structure that is given is the one from which it began. The new cell is 2.4% larger, and its gap on the k-mesh is 0.24 eV. In PBEsol+U the least direct gap is only 0.25 eV, under our limit of 0.3 eV, below which the response to a field may not be converged. The response to a field didn't converge with the k-points. The DFT code puts the error of ε∞ at 9.5. So the spectrum's numbers are only as calculated, and none but the number of lines counts as a value.", "The Born charges, as means over directions and each element's atoms, are 2.21 for Au, 4.58 for Cr and −1.70 for O. A line's dipole needn't follow from the mean Born charges, since their principal values run from 1.17 to 3.73 for Au, from 3.05 to 5.74 for Cr and from −5.65 to −0.08 for O.", "The highest longitudinal wave lies at 1016 cm⁻¹.", "The remaining notes are on the crystal's structure and ground state.", "The crystal's relaxation began in space group Cmcm with 12 atoms in the primitive cell, and didn't keep that symmetry.", "Where a spin is spread over several atoms, as here, the gap in r²SCAN+U was mostly from a tenth to nearly all of HSE06's in our tests."]}, "run_times": {"this_property": ["PBEsol+U single point (24 atoms, 36 k-points, spin-polarised): 18 s on 4 vCPUs (Intel Xeon).", "PBEsol+U single point (24 atoms, 128 k-points, spin-polarised): 41 s on 16 vCPUs (Intel Xeon).", "PBEsol+U relaxation, 2 runs (24 atoms, spin-polarised): 56 s (112 k-points, 2 steps) and 57 s (60 k-points, 10 steps) on 16 vCPUs.", "PBEsol+U single point with band energies, 4 runs (24 atoms, 112 k-points, spin-polarised): from 37 s (bands at 23 k-points) to 68 s (bands at 108 k-points) on 16 vCPUs (Intel Xeon), summing to 3.1 min.", "PBEsol+U DFPT Γ-point phonons, permittivity and Born charges with their ground state (24 atoms, 112 k-points, spin-polarised): 2.8 h on 32 vCPUs (Intel Xeon).", "PBEsol+U DFPT permittivity and Born charges with their ground state (24 atoms, 420 k-points, spin-polarised): 2.4 h on 32 vCPUs (Intel Xeon).", "Together these used 166 vCPU-hours."]}}